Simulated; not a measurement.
{"formula": "TlIO4", "space_group": "I4_1/a", "property": "elastic stiffness", "method": {"name": "r²SCAN, from the stresses under strains of about 1% with the atoms relaxed, at 0 K", "program": "dft", "known_error": "In our tests of r²SCAN on semiconductors and insulators without moments, the bulk modulus was typically 6% from the measured one (167 crystals), and the shear modulus 4%, mostly too high (57)."}, "notes": ["The constants are the independent ones, in Voigt's notation, with x along a and y in the plane of a and b.", "The first three moduli are a polycrystal's, as Hill's means of Reuss's and Voigt's bounds, and they give the sound speeds and the Debye temperature. The hydrostatic bulk modulus is a single crystal's, in the limit of zero pressure. The minimum conductivity is Cahill's estimate of what vibrations alone would carry in the same solid fully disordered, at high temperature, and isn't the crystal's.", "An elastically stable crystal can still have unstable vibrations.", "The values leave out spin–orbit coupling.", "The remaining notes are on the crystal's structure and ground state.", "The gap in r²SCAN is typically 20 to 30% too narrow, by our tests."], "caution": "Some of these results are doubtful; see the notes after them.", "values": {"bulk_modulus_GPa": 26.6, "shear_modulus_GPa": 8.4, "young_modulus_GPa": 22.9, "poisson_ratio": 0.36, "elastically_stable": true, "elastic_constants_GPa": {"C11": 36.3, "C12": 25.8, "C13": 20.1, "C33": 36.2, "C44": 10.7, "C66": 13.8, "C16": -5.2}, "density_g_per_cm3": 5.93, "hydrostatic_bulk_modulus_GPa": 26.5, "bulk_modulus_bounds_GPa": [26.5, 26.8], "shear_modulus_bounds_GPa": [7.0, 9.9], "universal_anisotropy_index": 2.1, "bulk_over_shear_modulus": 3.16, "young_moduli_along_x_y_z_GPa": [11.3, 11.3, 23.2], "linear_compressibilities_along_x_y_z_per_TPa": [11.2, 11.2, 15.2], "longitudinal_sound_speed_km_per_s": 2.53, "transverse_sound_speed_km_per_s": 1.19, "mean_sound_speed_km_per_s": 1.34, "debye_temperature_K": 151, "minimum_lattice_thermal_conductivity_W_per_m_K": 0.39}, "structure": {"origin_choice": 2, "cell": {"a": 5.906, "c": 12.682}, "sites": [["Tl", "4a", 0, 0.25, 0.125], ["I", "4b", 0, 0.25, 0.625], ["O", "16f", 0.1291, 0.0372, 0.7043]], "relaxed_in": "r²SCAN", "starting_structure": "a calculated one from the Materials Project"}, "ground_state": {"method": "r²SCAN", "program": "dft", "energy_above_hull_meV_per_atom": 140, "magnetic_order": "none"}, "notes_on_the_results": {"notes": ["The crystal is so anisotropic that its polycrystal's shear modulus, and what follows from that, is only a rough guide."]}, "run_times": {"this_property": ["r²SCAN relaxation in a fixed cell for the elastic constants, 4 runs (12 atoms, 75 k-points, 5 steps): 8 to 12 s each on 16 vCPUs (AMD EPYC), summing to 43 s.", "r²SCAN relaxation in a fixed cell for the elastic constants (12 atoms, 75 k-points, 1 step): 9 s on 4 vCPUs (AMD EPYC).", "Together these used 12 vCPU-minutes."]}}